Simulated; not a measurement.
{"material": "amorphous Si₄₀Y₃₂Al₂₈ oxynitride with 13% N", "nominal_atomic_percent": {"Al": 10.78, "N": 7.99, "O": 53.49, "Si": 15.41, "Y": 12.33}, "how_its_cells_were_made": "The learned potential PET-MAD-S 1.6 cooled 6 melts of about 100 atoms (starting temperature 3800 to 4300 K) at 83 to 94 K/ps, with its pressure corrected to DFT's, to 45% of their starting temperature, and then to 300 K in a few ps. VASP, in r²SCAN+rVV10 without spin, then relaxed each glass's atoms and volume at 0 K. Springs kept the hot anions from pairing. So fast a quench leaves more disorder than a real glass has, and the composition may really crystallise or unmix.", "cell": "Number 5 of 6. One cell's values scatter about the glass's.", "atoms_in_the_cell": {"Al": 11, "N": 8, "O": 54, "Si": 15, "Y": 13}, "structure": {"method": "A learned potential's quench, last relaxed in r²SCAN+rVV10 by our DFT code.", "cubic_cell_side_angstrom": 10.925, "positions_angstrom": {"Al": [[6.29, 3.42, 9.07], [4.05, 0.36, 0.02], [2.0, 9.47, 10.07], [7.16, 10.91, 7.1], [7.38, 0.78, 4.04], [7.0, 3.52, 3.0], [8.54, 1.83, 9.64], [1.55, 10.73, 1.98], [9.79, 1.0, 5.85], [2.93, 7.7, 7.82], [6.52, 1.26, 0.84]], "N": [[7.89, 1.16, 5.81], [3.43, 8.84, 9.17], [6.06, 8.32, 9.48], [8.4, 3.61, 4.17], [5.4, 10.54, 7.72], [3.41, 6.63, 0.46], [8.31, 0.59, 0.5], [4.67, 7.81, 7.1]], "O": [[9.73, 7.84, 6.9], [7.68, 9.22, 6.88], [8.04, 3.06, 8.35], [9.36, 5.0, 0.01], [1.29, 8.15, 7.32], [6.75, 1.8, 2.6], [1.67, 3.68, 7.97], [5.58, 4.06, 3.89], [7.38, 4.66, 1.73], [6.86, 2.32, 10.38], [3.16, 1.56, 7.02], [9.94, 7.34, 2.4], [5.42, 6.55, 2.06], [0.89, 10.5, 9.29], [9.86, 2.22, 2.15], [3.58, 0.86, 9.34], [2.84, 5.92, 7.77], [1.09, 5.77, 9.61], [4.45, 5.74, 5.43], [3.21, 3.53, 5.03], [6.81, 5.02, 9.95], [9.43, 8.67, 9.68], [6.67, 8.84, 2.25], [10.73, 10.61, 1.67], [4.37, 4.2, 1.2], [10.73, 1.17, 7.32], [8.79, 0.08, 3.21], [0.03, 4.22, 3.11], [5.75, 7.91, 4.5], [10.65, 2.11, 4.73], [0.91, 5.8, 1.07], [8.46, 8.12, 4.52], [4.53, 1.86, 0.73], [8.26, 0.27, 8.59], [0.36, 7.38, 4.9], [5.62, 10.58, 0.34], [1.19, 8.05, 10.76], [4.19, 9.34, 2.94], [6.12, 10.55, 4.29], [4.43, 3.62, 9.57], [2.63, 10.38, 0.59], [10.27, 2.28, 10.07], [3.14, 7.85, 4.8], [7.78, 6.92, 0.58], [3.25, 5.42, 3.1], [5.91, 4.55, 7.54], [2.83, 10.46, 5.06], [2.18, 3.01, 10.9], [0.3, 5.71, 7.01], [5.51, 2.18, 7.74], [1.6, 9.21, 3.03], [1.95, 1.19, 2.87], [7.58, 6.52, 6.41], [10.29, 10.25, 5.59]], "Si": [[4.97, 9.02, 8.38], [2.91, 9.29, 4.03], [1.4, 5.23, 8.11], [9.9, 3.09, 3.63], [8.27, 7.94, 6.1], [7.78, 5.29, 0.29], [4.56, 7.37, 5.49], [5.74, 9.24, 3.5], [4.4, 0.96, 7.91], [4.13, 4.62, 4.28], [0.24, 7.25, 6.48], [4.12, 5.7, 1.66], [3.8, 3.19, 0.07], [9.38, 0.64, 1.76], [1.85, 6.55, 10.9]], "Y": [[0.86, 6.17, 3.2], [7.68, 9.75, 10.15], [10.22, 9.23, 3.72], [5.05, 8.27, 0.55], [6.48, 6.5, 8.25], [7.58, 6.88, 2.85], [2.04, 1.54, 4.93], [7.48, 3.41, 6.34], [10.27, 9.89, 7.93], [10.0, 7.19, 0.19], [0.1, 3.61, 0.68], [1.19, 1.7, 8.88], [3.86, 3.81, 7.28]]}}, "density": {"method": "The volume that VASP's r²SCAN+rVV10 gave after the learned potential's quench.", "known_error": "It was 4% from the measured density (root mean square) in 45 oxide glasses and dense films.", "g_per_cm3": 3.63}, "thermal_conductivity": {"method": "Calculated by the harmonic theory of Allen and Feldman, in r²SCAN+rVV10 without spin, by our plane-wave PAW DFT code. That relaxed the cell's atoms again at its volume, to 0.003 eV/Å, and found its force constants by perturbation theory, at 500 eV and Γ. They were interpolated to 4×4×4 wavevectors, with the long-ranged forces of the Born charges. A mode's diffusivity sums its couplings to the others by the heat flux, and we gave that sum's delta function a Gaussian's standard deviation of 1.4 meV, which is four spacings of the lower half of the modes. The modes have Bose–Einstein statistics, and the structure is frozen at every temperature. Anharmonicity, the long free paths of sound waves, any electrons' heat and a film's interfaces are left out.", "known_error": "It usually reads low, and it failed its check on films. For about 55 bulk oxide glasses at room temperature, it gave a median 0.8 of the measured value, and 0.65 to 1.1 for eight in ten. About a quarter of those were measured as diffusivities, which we multiplied by our own heat capacities. For 19 oxide and nitride films the median was 0.8 too, but that range was 0.5 to 1.6, and it predicted the changes between one laboratory's films no better than assuming none. In–Zn and In–Ga–Zn oxides read 0.45 to 0.75, and no oxide of Hf or Zr could be checked. Other temperatures are nearly unchecked, and the cold values can be much lower still, as Si₃N₄'s was at 100 K.", "at_300_k_w_per_m_k": 0.818, "along_x_y_and_z_at_300_k_w_per_m_k": [0.807, 0.824, 0.822], "by_temperature_w_per_m_k": {"100 K": 0.396, "150 K": 0.557, "200 K": 0.672, "250 K": 0.756, "300 K": 0.818, "400 K": 0.899, "500 K": 0.947, "600 K": 0.977}}, "dielectric_response": {"method": "Perturbation theory in r²SCAN+rVV10 by our DFT code, on a shifted 2×2×2 mesh, with the ions' part from the harmonic modes at Γ. One soft mode can dominate that part in a cell.", "known_error": "These weren't themselves checked against measurements. In 356 oxide cells both constants were a median 2% above those of a method in VASP, whose static constant erred by about 25% against measured oxides. That one was 1.6 to 1.8 times too high for five of nine films with much La or Zr, and only 0.4 to 0.6 of the four highest measured constants, those of Nb₂O₅, SrTa₂O₆, LaLuO₃ and a bismuth borate.", "electronic_dielectric_constant": 3.15, "static_dielectric_constant": 9.51, "mean_born_charges_e": {"Al": 2.73, "N": -2.32, "O": -1.98, "Si": 3.2, "Y": 3.63}}, "run_times": ["r²SCAN+rVV10 relaxation, perturbation theory with a field and Allen–Feldman sums in our DFT code (101 atoms): 542 s on 16 vCPUs (AMD EPYC)."]}